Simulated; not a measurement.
{"formula": "BeSiAsP", "space_group": "Cc", "property": "point defect", "of": {"defect": "As on P's site"}, "method": {"name": "HSE06 supercell at one k-point, with the atoms held where r²SCAN left them after a search in PBEsol, and corrected for its size", "program": "VASP 6.6.1, with our DFT code for the band gap and the permittivities, and pydefect 0.10.1 for the correction", "known_error": "This sort of defect wasn't checked systematically, but donors' levels deeper than 0.1 eV were 0.3 eV from measured ones on average, and anion vacancies' 0.5 eV."}, "notes": ["Charges from +2 to −2 were calculated, in a supercell of 48 atoms whose images lie 9.8 Å apart. There, at one mean-value k-point, away from Γ, VASP relaxed 13 defect structures with PBEsol, and then, with r²SCAN, the best at each charge that the defect held. A relaxation stops, often at its first step in the second functional, once it is predicted to gain under 4 meV more in the first or 8 meV in the second, and that gain is counted. One that runs out of steps may have up to 50 meV left. The size correction (after Kumagai and Oba) uses a static permittivity of 10.1 to 10.5 by axis.", "VASP then ran HSE06 on one of the defect's structures and on the perfect cell, with the atoms held. Those are the states that were stable in r²SCAN or might become so, and the hybrid hasn't tested any other charge. The valence-band top is the perfect cell's highest level, moved by r²SCAN's step from its k-point to the true top, and the gap of 1.7 eV is HSE06's by our DFT code.", "An electron that might trap itself beside it wasn't sought. Only the nearest neighbours are listed, so longer bonds may be left out.", "The remaining notes are on the crystal's structure and ground state.", "The gap in r²SCAN is typically 20 to 30% too narrow, by our tests."], "values": {"host_band_gap_eV": 1.71, "stable_charges": [0], "transition_levels": []}, "structure": {"cell": {"a": 7.39, "b": 7.39, "c": 6.372, "beta": 125.22}, "sites": [["Be", "4a", 0, 0.133, 0], ["Si", "4a", 0.0134, 0.3807, 0.4999], ["As", "4a", 0.1241, 0.1164, 0.7501], ["P", "4a", 0.1392, 0.3685, 0.2499]], "relaxed_in": "r²SCAN", "starting_structure": "a calculated one from the Open Quantum Materials Database"}, "ground_state": {"method": "r²SCAN", "program": "our DFT code", "energy_above_hull_meV_per_atom": 4, "magnetic_order": "none"}, "notes_on_the_results": {"notes": ["The defect is neutral at every Fermi level, with no level found in the gap. No positive state was found to be stable in the gap. No negative state was found to be stable in the gap.", "Counting from the valence-band top, the study from r²SCAN's energies, in the same gap, has no level in the gap.", "At a charge of 0, it has 2 Be at 2.24 Å and 2 Si at 2.34 Å, where P had 2 Be at 2.18 Å and 2 Si at 2.26 Å."]}, "run_times": {"this_property": ["Our DFT code, r²SCAN single point (8 atoms, 75 k-points): 9 s on 4 vCPUs (AMD EPYC).", "Our DFT code, HSE06 single point with band energies, 2 runs (8 atoms, 5×5×5 k-mesh): 47 s (bands at 1 k-point) and 58 s (bands at 2 k-points) on 16 vCPUs (AMD EPYC).", "Our DFT code, r²SCAN single point with band energies (8 atoms, 128 k-points, bands at 4 k-points): 12 s on 4 vCPUs (AMD EPYC).", "Our DFT code, r²SCAN DFPT Γ-point phonons, permittivity and Born charges with their ground state (8 atoms, 147 k-points, 686-point k-mesh for the density and further k-points of its own for the field's response): 75 s on 16 vCPUs (AMD EPYC).", "pydefect, finite-size charge corrections, 12 runs: 2 to 3 s each on 4 vCPUs, summing to 30 s.", "Its runs, timed or not, include those on the perfect crystal, and the semilocal search for the defect's structures."]}}